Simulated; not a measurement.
{"formula": "C12H15FN2O4", "space_group": "C2", "property": "band gap", "method": {"name": "HSE06, without phonons or spin–orbit coupling, but for the values that name the coupling", "program": "dft", "known_error": "In our tests on crystals of molecules or rare-gas atoms, HSE06's gap was 2 to 4.6 eV narrower than our G₀W₀'s and 3.8 narrower than one measured band gap, though 0.3 above one edge of absorption."}, "notes": ["Coordinates of k are in the reciprocal axes of the conventional cell."], "structure": {"cell": {"a": 19.921, "b": 8.346, "c": 6.781, "beta": 97.27}, "sites": [["C", "4c", 0.0029, 0, 0.2697], ["C", "4c", 0.0376, 0.7109, 0.2421], ["C", "4c", 0.0542, 0.8843, 0.2365], ["C", "4c", 0.0882, 0.2124, 0.2664], ["C", "4c", 0.1166, 0.9392, 0.2128], ["C", "4c", 0.1219, 0.4059, 0.7765], ["C", "4c", 0.1526, 0.5726, 0.8197], ["C", "4c", 0.1766, 0.6507, 0.6359], ["C", "4c", 0.2074, 0.5631, 0.9922], ["C", "4c", 0.2038, 0.1491, 0.2087], ["C", "4c", 0.2276, 0.092, 0.0199], ["C", "4c", 0.2477, 0.5959, 0.6128], ["H", "4c", 0.0108, 0.6846, 0.8453], ["H", "4c", 0.0102, 0.246, 0.6938], ["H", "4c", 0.0326, 0.673, 0.3938], ["H", "4c", 0.0707, 0.4113, 0.5095], ["H", "4c", 0.0764, 0.6368, 0.1883], ["H", "4c", 0.1104, 0.3536, 0.9162], ["H", "4c", 0.1115, 0.6486, 0.8609], ["H", "4c", 0.1337, 0.8592, 0.6674], ["H", "4c", 0.1435, 0.6139, 0.5019], ["H", "4c", 0.1574, 0.859, 0.1859], ["H", "4c", 0.1581, 0.3274, 0.7153], ["H", "4c", 0.1924, 0.5277, 0.1344], ["H", "4c", 0.19, 0.0798, 0.8902], ["H", "4c", 0.2024, 0.2797, 0.2105], ["H", "4c", 0.2495, 0.4661, 0.5908], ["O", "4c", 0.0562, 0.9691, 0.7077], ["O", "4c", 0.0598, 0.4122, 0.6465], ["O", "4c", 0.1033, 0.3553, 0.2918], ["O", "4c", 0.1787, 0.82, 0.6515], ["N", "4c", 0.0241, 0.1584, 0.2762], ["N", "4c", 0.134, 0.0981, 0.2246], ["F", "4c", 0.2324, 0.1661, 0.5585]], "relaxed_in": "r²SCAN+rVV10", "starting_structure": "a measured one from the Crystallography Open Database"}, "values": {"band_gap_eV": 4.42, "gap_type": "direct", "valence_top_at": "zone-boundary point k = (0, 0, 0.5)", "conduction_bottom_at": "zone-boundary point k = (0, 0, 0.5)", "least_direct_gap_eV": 4.42, "band_gap_with_spin_orbit_eV": 4.42}, "ground_state": {"method": "r²SCAN+rVV10", "program": "dft", "energy_above_hull_meV_per_atom": 212, "band_gap_eV": 3.54, "magnetic_order": "none"}, "notes_on_the_results": {"notes": ["The conduction bands are as low at the zone-boundary point k = (1, 0, −0.5), to within 0.01 eV.", "Spin–orbit coupling doesn't change the gap in r²SCAN on this structure, and so is taken not to change HSE06's."]}, "run_times": {"this_property": ["HSE06 single point with band energies (68 atoms, 15 k-points, bands at 5 k-points): 28 s on 16 vCPUs (AMD EPYC).", "r²SCAN single point, 2 runs (68 atoms): 14 s (24 k-points) and 24 s (75 k-points) on 16 vCPUs (Intel Xeon).", "r²SCAN single point with band energies, 2 runs (68 atoms, 24 k-points): 18 s (bands at 11 k-points) and 23 s (bands at 48 k-points) on 16 vCPUs.", "r²SCAN+SOC single point with band energies (68 atoms, 24 k-points, with a search for the band edges over many further k-points): 82 s on 16 vCPUs (AMD EPYC).", "Together these used 50 vCPU-minutes.", "Of these, the runs added for a study of the band edges with spin–orbit coupling (methods run: r²SCAN, r²SCAN+SOC) used 43 vCPU-minutes.", "A calculation may also rest on runs that weren't added for it."]}}